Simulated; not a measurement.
{"formula": "Cu2GeS3", "space_group": "Cc", "property": "sound speeds, the Debye temperature, and rough estimates of the thermal conductivity", "method": {"name": "Christoffel's equation for sound, starting from the crystal as relaxed in r²SCAN", "program": "dft", "run_in": "r²SCAN", "by_quantity": ["Debye temperature, longitudinal speed of sound, transverse speed of sound: r²SCAN, from the elastic constants"], "in_general": "The elastic constants, from strained cells in the ground state's own method, give the speeds and the Debye temperature. Cahill's model gives the conductivity of a glass, and Slack's formula a rough one for the crystal, with no scattering calculated and the anharmonicity guessed from Poisson's ratio. In our test on 51 measured crystals, with r²SCAN's elastic constants, Slack's was typically off by a factor of 2.6, either way. The ground state's own program gives the stresses. Our own scripts fit the elastic constants to them, and apply the published formulas."}, "values": {"longitudinal_sound_speed_of_a_polycrystal_in_km/s": 5.41, "shear_sound_speed_of_a_polycrystal_in_km/s": 2.87, "Debye_mean_of_the_sound_speeds_in_km/s": 3.18, "highest_sound_speed_in_any_direction_in_km/s": 5.85, "lowest_sound_speed_in_any_direction_in_km/s": 2.27, "acoustic_impedance_of_a_polycrystal_in_MRayl": 24.3, "Debye_temperature_from_the_elastic_constants_in_K": 359, "least_lattice_thermal_conductivity_at_300_K_by_Cahill's_model_in_W/(m_K)": 0.81, "lattice_thermal_conductivity_at_300_K_by_Slack's_formula_in_W/(m_K)": 3.7}, "structure": {"cell": {"a": 6.423, "b": 11.211, "c": 6.443, "beta": 109.05}, "sites": [["Cu", "4a", 0, 0.0848, 0], ["Cu", "4a", 0.0043, 0.2521, 0.4993], ["Ge", "4a", 0.02, 0.4126, 0.0186], ["S", "4a", 0.3796, 0.0824, 0.1328], ["S", "4a", 0.3807, 0.2471, 0.6259], ["S", "4a", 0.384, 0.4155, 0.1243]], "relaxed_in": "r²SCAN", "starting_structure": "a calculated one from the Materials Project"}, "notes_on_the_results": {"notes": ["Sound, from the elastic constants by the DFT code's r²SCAN: in a polycrystal 5.41 km/s lengthwise and 2.87 in shear, from a bulk modulus of 82.1 GPa, a shear modulus of 37.0 GPa and a density of 4.48 g/cm³. Its acoustic impedance is 24.3 MRayl.", "The three waves' speeds in km/s are 5.72, 3.08 and 2.58 along a; 5.70, 3.35 and 2.27 along b; 5.50, 2.97 and 2.60 along c. Over all directions they range from 2.27 to 5.85.", "Debye temperature: 359 K, from a mean speed of 3.18 km/s, which is over the single crystal's directions and weights the slowest waves most.", "Cahill's model gives 0.81 W/(m K) at 300 K for the conductivity that its lattice would have as a glass, which is roughly the least that it could have.", "Slack's formula gives 3.7 W/(m K) at 300 K, for 12 atoms in the primitive cell and a Grüneisen parameter of 1.80, which is only guessed from Poisson's ratio, 0.30. No scattering of phonons was calculated."]}, "run_times": {"this_calculation": ["r²SCAN relaxation in a fixed cell for the elastic constants, 8 runs (12 atoms, 11×11×11 k-mesh): from 3.5 min (6 steps) to 18 min (5 steps) on 16 vCPUs, summing to 54 min."]}}